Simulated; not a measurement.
{"formula": "CsAuF4", "space_group": "Immm", "property": "lattice thermal conductivity", "of": {"temperature_K": 600}, "method": {"name": "the phonons' Boltzmann equation with three-phonon, four-phonon and isotope scattering, and wave-like tunnelling between branches, on forces from r²SCAN", "program": "The DFT code, phono3py 4.13 and FourPhonon 1.3, with our own scripts for the force constants", "known_error": "In our tests near 300 K, some in PBEsol, crystals that were too anharmonic for this method or had imaginary modes came out at 0.3 to 4 times the measured value."}, "notes": ["The crystal is taken as perfectly ordered, and any mixing of its elements on one kind of site, as in a solid solution, would usually lower the conductivity, and greatly if their masses differ widely.", "An element's sites are numbered in the order in which the structure lists them.", "Wavevectors q are in the reciprocal axes of the conventional cell.", "The values leave out spin–orbit coupling.", "The remaining notes are on the crystal's structure and ground state.", "In our tests on compounds of Rh, Ir, Pd, Pt or Au with oxygen or a halogen, the gap in r²SCAN was typically 30 to 50% narrower than HSE06's, which may itself be too wide.", "With spin–orbit coupling a gap in r²SCAN is usually too narrow, so it needn't be nearer the real one than the gap without."], "caution": "Some of these results are doubtful; see the notes after them.", "values": {"conductivity_W_per_m_K": null}, "structure": {"cell": {"a": 5.384, "b": 6.64, "c": 12.676}, "sites": [["Cs", "4i", 0, 0, 0.2162], ["Au", "2b", 0, 0.5, 0.5], ["Au", "2d", 0.5, 0, 0.5], ["F", "4g", 0, 0.2095, 0], ["F", "4j", 0.5, 0, 0.3472], ["F", "8l", 0, 0.2983, 0.3899]], "relaxed_in": "r²SCAN", "starting_structure": "a calculated one from the Materials Project"}, "ground_state": {"method": "r²SCAN", "program": "dft", "energy_above_hull_meV_per_atom": 0, "magnetic_order": "none"}, "notes_on_the_results": {"notes": ["The conductivity isn't settled, since at 600 K the calculated widths of its phonons are on average 46.5% of their frequencies, counting none as over 100%, and we trust this perturbation theory only up to 8%. Without four-phonon scattering, whose calculated rates are unsure once they are so high, the mean width would be 9.4%. The fitted force constants give no imaginary phonon.", "The solution itself came to 0.62 W/(m K), as a mean over directions. That and the figures below may be far off, and count as no values. In our tests, crystals that were too anharmonic mostly came out at 0.4 to 0.9 times their measured conductivities, but CuI at 4 times. The force constants were fitted to the forces in 118 randomly displaced supercells, with Born charges found by perturbation theory with r²SCAN.", "By direction, the solution came to 0.13 W/(m K) along a, 0.90 along b and 0.83 along c.", "The heat capacity is 2.10 MJ/(m³ K). In displacements as large as classical thermal motion's, the cubic forces are 29% of the harmonic ones. The strongest bonds set that figure, which says little of a loosely held atom. Over all the modes, most of which carry little heat, the phonons' widths are on average 46.5% of their frequencies, and would be 9.4% without four-phonon scattering. Four-phonon collisions make 58% of the scattering of those that carry the heat.", "Half of the heat is carried by phonons below 26 cm⁻¹, and nine tenths below 138, in a spectrum that reaches 625 and whose widest gap runs from 268 to 546. Half is carried by free paths of over 0.95 nm, in modes that hold 1.3% of the heat capacity. Half is carried by phonons that are faster than 1.2 km/s, and half by those that live longer than 0.82 ps. These medians follow whichever modes still carry the heat, so more scattering can raise them. Those figures are of the mean over directions. In the worst one, half of the heat is carried by modes that hold 0.71% of the heat capacity, and the carriers' velocities have a median component that way of 0.97 km/s, and their lifetimes a median of 0.86 ps. In the best, those are 1.4%, 0.81 km/s and 0.51 ps.", "By frequency, in steps of 25 cm⁻¹ from zero, the shares of the heat are 48, 24, 11, 5, 1, 2, 0, 0, 1 and 4%, with 4% above 250. By branch, counted from the lowest at each wavevector, the first 6 carry 34, 19, 17, 0, 1 and 1%, and the other 30 together 28%.", "These are the 8 modes with the largest shares of the heat on this mesh of 630 wavevectors, each with its number of equivalent wavevectors, its frequency, speed and lifetime, and their joint share: branch 3 at q = (1/9, 0, 1/5), ×4, 21 cm⁻¹, 2.5 km/s, 2.6 ps, 4.4%; branch 3 at q = (1/9, 0, 0), ×2, 15 cm⁻¹, 2.1 km/s, 4.5 ps, 3.4%; branch 1 at q = (0, 1/7, 0), ×2, 6 cm⁻¹, 0.89 km/s, 20 ps, 2.8%; branch 1 at q = (0, 1/7, 1/5), ×4, 9 cm⁻¹, 1.1 km/s, 6.7 ps, 2.3%; branch 1 at q = (1/9, 1/7, 1/5), ×8, 13 cm⁻¹, 1.1 km/s, 3.3 ps, 2.1%; branch 1 at q = (0, 0, 1/5), ×2, 7 cm⁻¹, 1.3 km/s, 11 ps, 2.0%; branch 2 at q = (1/9, 0, 0), ×2, 9 cm⁻¹, 1.3 km/s, 6.7 ps, 1.8%; branch 3 at q = (1/9, 0, 2/5), ×4, 34 cm⁻¹, 2.6 km/s, 1.2 ps, 1.7%. The modes nearest Γ also stand for the longer waves that the mesh misses, so their shares, and those of the lowest frequencies, depend on the mesh. The four-phonon rates are sampled at random, so the lifetime and share of a mode that is scattered mostly that way can be far off.", "It would be 40% higher without four-phonon scattering, the same with one isotope of each element, and the same by relaxation times, which treat every collision as resisting the flow. Tunnelling between modes gives 89% of it, or 0.55 W/(m K), which is left out of the shares of the heat above. In grains of 100 nm, whose walls scatter every phonon, it is 0.62 W/(m K), or 100% as much. That includes 0.55 W/(m K) of tunnelling, which was calculated again with the walls' scattering added to the modes' widths. Of the heat in those grains, tunnelling aside, half is carried below 27 cm⁻¹ and nine tenths below 194, and the lowest three branches carry 69%. With tunnelling, the conductivity within such a grain is 0.12 W/(m K) along a, 0.90 along b and 0.83 along c. Tunnelling isn't calculated again for the mean values without four-phonon scattering and with one isotope of each element, but is held at 0.55 W/(m K).", "By the fitted force constants, the lowest optical mode at Γ is 40 cm⁻¹, with 86% of its kinetic energy on F (81% on F3) and 14% on Cs; and the lowest mode of the waves that double the cell, at q = (0, 1/2, 1/2), is 24 cm⁻¹, moving the atoms mostly along a, with 45% of its kinetic energy on Au (45% on Au1), 28% on F (18% on F3) and 27% on Cs. Under 40 cm⁻¹ the fit can be off by tens of cm⁻¹, and can hide a weak instability. A mode can be low because its atoms are heavy, so these shares needn't show which atom is held most loosely.", "At 600 K its phonons are strongly damped. Heat then also shifts their frequencies, which is left out, and can change the value by a third or more.", "A separate calculation of its harmonic spectrum, by frozen waves, found no imaginary mode at its own wavevectors."]}, "run_times": {"this_property": ["Drawing of randomly displaced supercells: 2 s on 4 vCPUs (AMD EPYC).", "r²SCAN single point, 58 runs: from 7 s to 16 s (both of those: 48 atoms, 2×2×2 k-mesh) on 16 vCPUs (AMD EPYC), summing to 9.8 min.", "r²SCAN single point, 64 runs: from 13 s (36 atoms, 4 k-points) to 27 s (60 atoms, 3 k-points) on 4 vCPUs (AMD EPYC), summing to 21 min.", "r²SCAN DFPT permittivity and Born charges with their ground state (12 atoms, 48 k-points, further k-points of its own for the field's response): 11 s on 16 vCPUs (AMD EPYC).", "phono3py and FourPhonon, phonon Boltzmann transport with three-phonon scattering and randomly sampled four-phonon processes, after a fit of force constants to given forces (12 atoms, 630 three-phonon q-points): 3.6 min on 16 vCPUs (AMD EPYC).", "Together these used 5.0 vCPU-hours."]}}